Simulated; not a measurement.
{"material": "YSb on Cd₂SeTe(001)", "family": "semiconductors under one contact", "design": {"semiconductor": "Cd2SeTe", "face": "(001)", "contact": "YSb"}, "name": "YSb on Cd₂SeTe(001)", "semiconductor": "Cd2SeTe", "semiconductor_face": "(001)", "contact": "YSb", "contact_structure": "rock salt", "contact_space_group": "Fm-3m", "spin": "none, so any magnetic order is left out", "terminating_element": null, "segregated_element": null, "method": "Periodic cells of alternating semiconductor and contact, each with two interfaces and its own orientation of the contact, which takes the strain. The learned potential PET-MAD chose each cell's endings and arrangement. Our DFT code then relaxed all but the semiconductor's middle in r²SCAN (PAW, 480 eV). A barrier joins r²SCAN's Fermi level to the bulk's HSE06 band edges through the electrostatic potential in that middle, with spin–orbit coupling in the valence edge. It and the interface energy are means of the cell's two interfaces. The interface energy is against the bulk semiconductor and the strained contact, whose strain energy is the learned potential's, at the chemical potentials given, which are in the middle of any range that is left free, and against the pure element for any added atoms. That with no reservoir has each cell at the potentials that favour it least, of those that the two crystals allow with the difference between the two mixed elements held as given. A relaxation has settled once its forces are under 0.12 eV/Å and the next step promises under 0.03 eV, or once they are under 0.35 eV/Å and two steps have gained under 0.03 eV.", "check_against_measurements": {"summary": "The calculated electron barriers were compared with 84 published values, for cleanly laid metals and a few silicides on 16 semiconductors, and their difference between two semiconductors under one contact was 0.42 eV off (root mean square), or 0.38 eV without two partly finished cases. Diamond, SiC, GaN and ZnO were then set aside, as their barriers had been 0.6 to 1.2 eV off in separate checks of changing the contact, and on the other eleven it was 0.30 eV off, against 0.58 eV for predicting none, with barriers that were 0.16 eV too low on average, and nearly 0.4 eV on ZnS, ZnTe and CdTe. The difference between two contacts on one III–V crystal was worse than predicting none, and so was that between two nitrides or other such compounds on Si or Ge. On Ge, counting a later comparison, six of the seven contacts that were calculated under 0.35 eV measure 0.49 to 0.60. The ordered alloys, InAs, GaSb, AlSb, AlP, BP, BAs, BeTe, CdSe, the polar faces of CdS, compound contacts on any of these but Si and Ge, hole barriers, interface energies and the effect of changing the face are unchecked.", "properties": {"electron barrier": {"bar": "missed, with an error in a change of 0.42 eV, against a bar of 0.40 and 1.50 for predicting no change, once two partly finished cases are counted", "least_change_taken_as_resolved": "0.45 eV"}}, "failed": {"a barrier's change between two contacts on one III–V crystal": "an error in a change of 0.22 eV, against a bar of 0.40 and 0.17 for predicting no change", "a barrier's change between two nitrides or other such compounds on Si or Ge": "an error in a change of 0.36 eV, against a bar of 0.40 and 0.26 for predicting no change"}}, "notes": ["every interface is clean and at 0 K; the search lets the outer 3 to 4 Å of each crystal mix, which for a reactive metal can take up most or all of the contact, as that may be only 11 Å thick", "the search is short and can miss the lowest arrangement, and the barriers have no image lowering or band bending", "the k-mesh is shifted to leave out the zone's centre, so states at a band's very edge aren't sampled; a negative barrier means that the Fermi level lies in the band, and its size is rough", "VASP supplied the band edges' small steps from the k-mesh to the true extrema, and the spin–orbit shift", "the two mixed elements' chemical potentials differ as the energies of formation of CdSe and CdTe do, or as nearly as the contact allows", "Cd₂SeTe is an ordered crystal, which stands for the alloy with equal parts", "a parent compound's calculated gap is 0.2 to 0.4 eV too narrow, so this crystal's is probably narrower than the real alloy's"], "caution": "Some of these results are doubtful; see the notes after them.", "electron_barrier_eV": -0.02, "hole_barrier_eV": 1.12, "hse06_band_gap_eV": 1.1, "interface_energy_J_per_m2": -0.41, "interface_energy_with_no_reservoir_J_per_m2": 0.76, "values_are": "means over the cells", "cells_without_a_result": 0, "barrier_standard_error_eV": 0.23, "barrier_standard_error_is": "from these cells' scatter", "chemical_potentials_against_the_elements_eV": {"Cd": -0.55, "Se": -0.95, "Te": -0.55, "Y": -1.42, "Sb": -1.42}, "cells": [{"contact_face": "(110)", "contact_strains_percent": [2.5, -3.4], "area_angstrom2": 81.0, "formula": "Cd32Sb14Se22Te16Y18", "electron_barrier_eV": -0.25, "hole_barrier_eV": 1.35, "interface_energy_J_per_m2": -0.44, "rough_electron_barriers_at_the_semiconductors_upper_and_lower_faces_from_the_field_in_its_middle_eV": [-0.44, -0.06], "k_mesh": [4, 2, 1], "largest_force_eV_per_angstrom": 0.1, "relaxation_settled": true, "thickest_mixed_layer_angstrom": 2.4, "contact_atoms": 32, "contact_atoms_over_3.6_angstrom_from_the_semiconductors": 18, "structure_from_the_learned_potential": {"lattice_angstrom": [[4.5, 4.501, 0.0], [-9.0, 9.002, 0.0], [-2.743, 5.081, 40.574]], "species": ["Sb", "Sb", "Sb", "Y", "Y", "Y", "Se", "Se", "Y", "Y", "Sb", "Y", "Se", "Se", "Se", "Cd", "Cd", "Cd", "Cd", "Te", "Te", "Te", "Te", "Cd", "Cd", "Cd", "Cd", "Se", "Se", "Se", "Se", "Cd", "Cd", "Cd", "Cd", "Te", "Te", "Te", "Te", "Cd", "Cd", "Cd", "Cd", "Se", "Se", "Se", "Se", "Cd", "Cd", "Cd", "Cd", "Te", "Te", "Te", "Te", "Cd", "Cd", "Cd", "Cd", "Se", "Se", "Se", "Se", "Cd", "Cd", "Cd", "Cd", "Te", "Te", "Te", "Te", "Cd", "Cd", "Cd", "Cd", "Sb", "Se", "Se", "Y", "Y", "Y", "Se", "Se", "Se", "Y", "Y", "Y", "Sb", "Sb", "Sb", "Y", "Y", "Y", "Sb", "Sb", "Sb", "Y", "Y", "Y", "Sb", "Sb", "Sb"], "cartesian_positions_angstrom": [[0.379, 1.374, -18.324], [-5.604, 7.306, -18.239], [-2.564, 4.388, -18.182], [2.61, 3.637, -18.219], [-3.387, 9.562, -18.12], [-0.272, 6.603, -18.099], [-4.908, 11.149, -16.237], [1.208, 5.078, -16.236], [-7.406, 8.634, -16.15], [-0.773, 3.06, -16.003], [-1.808, 8.184, -15.869], [-4.075, 5.912, -15.889], [0.555, 1.35, -14.277], [-5.564, 7.766, -14.272], [-2.417, 4.348, -14.094], [-5.845, 10.508, -13.666], [-1.42, 6.81, -13.47], [-6.532, 6.811, -12.006], [-2.087, 2.82, -11.925], [-4.635, 11.199, -11.2], [-0.103, 6.75, -10.983], [-4.028, 6.681, -10.938], [0.376, 2.344, -10.915], [-0.078, 0.099, -9.352], [-4.542, 8.924, -9.338], [-4.574, 4.558, -9.232], [-0.033, 4.445, -9.169], [-2.308, 9.021, -7.81], [-6.788, 8.977, -7.872], [2.266, 4.513, -7.797], [-2.291, 4.488, -7.773], [-2.25, 6.751, -6.324], [-2.25, 11.252, -6.324], [-6.75, 11.252, -6.324], [2.25, 6.751, -6.324], [0.0, 6.751, -4.631], [-4.5, 6.751, -4.631], [-4.5, 11.252, -4.631], [0.0, 2.25, -4.631], [0.0, 9.002, -2.94], [-4.5, 9.002, -2.94], [0.0, 0.0, -2.94], [0.0, 4.501, -2.94], [-2.25, 9.002, -1.47], [-6.75, 9.002, -1.47], [2.25, 4.501, -1.47], [-2.25, 4.501, -1.47], [-2.25, 6.751, 0.0], [-2.25, 11.252, 0.0], [-6.75, 11.252, 0.0], [2.25, 6.751, 0.0], [0.0, 6.751, 1.693], [-4.5, 6.751, 1.693], [-4.5, 11.252, 1.693], [0.0, 2.25, 1.693], [0.0, 9.002, 3.384], [-4.5, 9.002, 3.384], [0.0, 0.0, 3.384], [0.0, 4.501, 3.384], [-2.25, 9.002, 4.854], [-6.75, 9.002, 4.854], [2.25, 4.501, 4.854], [-2.25, 4.501, 4.854], [-2.25, 6.751, 6.324], [-2.25, 11.252, 6.324], [-6.75, 11.252, 6.324], [2.25, 6.751, 6.324], [-0.097, 6.778, 8.077], [-4.442, 6.85, 8.179], [-4.471, 11.224, 8.034], [0.031, 2.453, 8.008], [-3.617, 9.087, 9.678], [-0.038, 0.153, 9.427], [-0.774, 4.661, 9.803], [-4.379, 4.572, 9.834], [-2.512, 3.216, 11.347], [-1.947, 9.836, 11.551], [-4.877, 12.925, 11.816], [-4.421, 4.379, 13.445], [-7.439, 7.322, 13.432], [-1.326, 1.428, 13.473], [0.672, 3.428, 13.754], [-5.421, 9.317, 13.682], [-2.384, 6.441, 13.754], [-0.843, 4.939, 15.597], [-6.827, 10.926, 15.576], [-3.851, 7.927, 15.601], [-9.076, 8.679, 15.688], [-6.101, 5.685, 15.683], [-3.11, 2.682, 15.665], [-1.572, 1.182, 17.924], [-4.58, 4.185, 17.918], [-7.591, 7.213, 17.927], [-5.342, 9.461, 17.882], [0.682, 3.421, 17.889], [-2.343, 6.441, 17.898], [-0.817, 4.92, 20.084], [-3.859, 7.981, 20.091], [-6.815, 10.93, 20.133], [-9.079, 8.69, 20.193], [-3.082, 2.668, 20.154], [-6.093, 5.716, 20.12]]}, "structure_relaxed_in_r2scan": {"lattice_angstrom": [[4.5, 4.501, 0.0], [-9.0, 9.002, 0.0], [-2.744, 5.077, 40.553]], "species": ["Sb", "Sb", "Sb", "Y", "Y", "Y", "Se", "Se", "Y", "Y", "Sb", "Y", "Se", "Se", "Se", "Cd", "Cd", "Cd", "Cd", "Te", "Te", "Te", "Te", "Cd", "Cd", "Cd", "Cd", "Se", "Se", "Se", "Se", "Cd", "Cd", "Cd", "Cd", "Te", "Te", "Te", "Te", "Cd", "Cd", "Cd", "Cd", "Se", "Se", "Se", "Se", "Cd", "Cd", "Cd", "Cd", "Te", "Te", "Te", "Te", "Cd", "Cd", "Cd", "Cd", "Se", "Se", "Se", "Se", "Cd", "Cd", "Cd", "Cd", "Te", "Te", "Te", "Te", "Cd", "Cd", "Cd", "Cd", "Sb", "Se", "Se", "Y", "Y", "Y", "Se", "Se", "Se", "Y", "Y", "Y", "Sb", "Sb", "Sb", "Y", "Y", "Y", "Sb", "Sb", "Sb", "Y", "Y", "Y", "Sb", "Sb", "Sb"], "cartesian_positions_angstrom": [[0.387, 1.375, -18.308], [-5.6, 7.313, -18.227], [-2.549, 4.385, -18.176], [2.619, 3.639, -18.212], [-3.38, 9.574, -18.151], [-0.262, 6.608, -18.103], [-4.884, 11.163, -16.225], [1.202, 5.07, -16.211], [-7.38, 8.663, -16.149], [-0.783, 3.044, -16.016], [-1.79, 8.208, -15.841], [-4.052, 5.913, -15.938], [0.543, 1.34, -14.246], [-5.512, 7.798, -14.249], [-2.424, 4.349, -14.07], [-5.856, 10.515, -13.698], [-1.438, 6.792, -13.496], [-6.537, 6.841, -12.058], [-2.062, 2.799, -11.973], [-4.63, 11.208, -11.194], [-0.083, 6.735, -10.991], [-4.055, 6.681, -10.892], [0.372, 2.335, -10.866], [-0.081, 0.078, -9.339], [-4.552, 8.943, -9.343], [-4.586, 4.532, -9.24], [-0.046, 4.46, -9.165], [-2.314, 9.018, -7.784], [-6.788, 8.981, -7.836], [2.26, 4.512, -7.768], [-2.303, 4.489, -7.748], [-2.25, 6.751, -6.324], [-2.25, 11.252, -6.324], [-6.75, 11.252, -6.324], [2.25, 6.751, -6.324], [0.0, 6.751, -4.631], [-4.5, 6.751, -4.631], [-4.5, 11.252, -4.631], [0.0, 2.25, -4.631], [0.0, 9.002, -2.94], [-4.5, 9.002, -2.94], [0.0, 0.0, -2.94], [0.0, 4.501, -2.94], [-2.25, 9.002, -1.47], [-6.75, 9.002, -1.47], [2.25, 4.501, -1.47], [-2.25, 4.501, -1.47], [-2.25, 6.751, 0.0], [-2.25, 11.252, 0.0], [-6.75, 11.252, 0.0], [2.25, 6.751, 0.0], [0.0, 6.751, 1.693], [-4.5, 6.751, 1.693], [-4.5, 11.252, 1.693], [0.0, 2.25, 1.693], [0.0, 9.002, 3.384], [-4.5, 9.002, 3.384], [0.0, 0.0, 3.384], [0.0, 4.501, 3.384], [-2.25, 9.002, 4.854], [-6.75, 9.002, 4.854], [2.25, 4.501, 4.854], [-2.25, 4.501, 4.854], [-2.25, 6.751, 6.324], [-2.25, 11.252, 6.324], [-6.75, 11.252, 6.324], [2.25, 6.751, 6.324], [-0.086, 6.784, 8.045], [-4.447, 6.874, 8.154], [-4.475, 11.246, 8.024], [0.031, 2.5, 7.998], [-3.672, 9.108, 9.713], [-0.038, 0.204, 9.447], [-0.716, 4.738, 9.919], [-4.394, 4.592, 9.841], [-2.514, 3.17, 11.269], [-1.947, 9.825, 11.509], [-4.891, 12.89, 11.788], [-4.443, 4.331, 13.465], [-7.444, 7.322, 13.45], [-1.342, 1.387, 13.488], [0.656, 3.415, 13.708], [-5.427, 9.313, 13.637], [-2.384, 6.407, 13.684], [-0.825, 4.958, 15.585], [-6.815, 10.934, 15.569], [-3.845, 7.925, 15.576], [-9.072, 8.677, 15.668], [-6.095, 5.676, 15.648], [-3.096, 2.68, 15.646], [-1.581, 1.17, 17.911], [-4.587, 4.184, 17.903], [-7.58, 7.205, 17.914], [-5.328, 9.457, 17.858], [0.674, 3.415, 17.864], [-2.342, 6.435, 17.868], [-0.84, 4.905, 20.069], [-3.844, 7.973, 20.07], [-6.818, 10.925, 20.107], [-9.074, 8.682, 20.174], [-3.096, 2.659, 20.133], [-6.083, 5.718, 20.105]]}}, {"contact_face": "(100)", "contact_strains_percent": [2.5, 2.5], "area_angstrom2": 40.5, "formula": "Cd16Sb6Se9Te10Y10", "electron_barrier_eV": 0.21, "hole_barrier_eV": 0.89, "interface_energy_J_per_m2": -0.37, "rough_electron_barriers_at_the_semiconductors_upper_and_lower_faces_from_the_field_in_its_middle_eV": [0.6, -0.18], "depth_of_the_deepest_atom_whose_bonding_differs_from_the_bulks_angstrom": 3.6, "k_mesh": [4, 4, 1], "largest_force_eV_per_angstrom": 0.102, "relaxation_settled": true, "thickest_mixed_layer_angstrom": 2.3, "contact_atoms": 16, "contact_atoms_over_3.6_angstrom_from_the_semiconductors": 7, "structure_from_the_learned_potential": {"lattice_angstrom": [[4.5, 4.501, 0.0], [-4.5, 4.501, 0.0], [0.217, 1.659, 40.466]], "species": ["Se", "Cd", "Y", "Te", "Y", "Cd", "Te", "Te", "Cd", "Cd", "Se", "Se", "Cd", "Cd", "Te", "Te", "Cd", "Cd", "Se", "Se", "Cd", "Cd", "Te", "Te", "Cd", "Cd", "Se", "Se", "Cd", "Cd", "Te", "Te", "Cd", "Cd", "Se", "Y", "Y", "Te", "Se", "Y", "Y", "Sb", "Sb", "Y", "Y", "Sb", "Sb", "Y", "Y", "Sb", "Sb"], "cartesian_positions_angstrom": [[-0.566, 1.578, -15.324], [-2.926, 4.137, -15.244], [1.497, 3.558, -15.29], [-0.378, 6.054, -15.047], [2.233, 6.536, -13.062], [2.404, 3.453, -12.333], [-0.012, 2.203, -11.085], [0.109, 6.764, -10.939], [-0.045, 4.432, -9.304], [0.022, 0.028, -9.226], [2.228, 4.493, -7.835], [-2.24, 4.505, -7.794], [-2.25, 6.751, -6.324], [2.25, 6.751, -6.324], [0.0, 6.751, -4.631], [0.0, 2.25, -4.631], [0.0, 0.0, -2.94], [0.0, 4.501, -2.94], [2.25, 4.501, -1.47], [-2.25, 4.501, -1.47], [-2.25, 6.751, 0.0], [2.25, 6.751, 0.0], [0.0, 6.751, 1.693], [0.0, 2.25, 1.693], [0.0, 0.0, 3.384], [0.0, 4.501, 3.384], [2.25, 4.501, 4.854], [-2.25, 4.501, 4.854], [-2.25, 6.751, 6.324], [2.25, 6.751, 6.324], [0.038, 6.929, 8.1], [-0.019, 1.987, 7.979], [-3.631, 4.598, 10.167], [0.508, 4.43, 9.072], [2.337, 3.995, 10.908], [-2.419, 6.094, 12.701], [1.844, 5.595, 13.076], [-0.536, 3.342, 13.05], [-0.083, 7.586, 13.297], [-0.279, 7.658, 16.106], [-0.318, 3.203, 16.126], [1.979, 5.398, 16.093], [-2.584, 5.497, 15.956], [-2.554, 5.491, 19.115], [1.962, 5.422, 19.152], [-0.329, 3.215, 19.18], [-0.266, 7.696, 19.182], [-0.261, 7.68, 22.241], [-0.317, 3.195, 22.249], [1.973, 5.418, 22.23], [-2.55, 5.467, 22.249]]}, "structure_relaxed_in_r2scan": {"lattice_angstrom": [[4.5, 4.501, 0.0], [-4.5, 4.501, 0.0], [0.218, 1.669, 40.484]], "species": ["Se", "Cd", "Y", "Te", "Y", "Cd", "Te", "Te", "Cd", "Cd", "Se", "Se", "Cd", "Cd", "Te", "Te", "Cd", "Cd", "Se", "Se", "Cd", "Cd", "Te", "Te", "Cd", "Cd", "Se", "Se", "Cd", "Cd", "Te", "Te", "Cd", "Cd", "Se", "Y", "Y", "Te", "Se", "Y", "Y", "Sb", "Sb", "Y", "Y", "Sb", "Sb", "Y", "Y", "Sb", "Sb"], "cartesian_positions_angstrom": [[-0.547, 1.595, -15.329], [-2.906, 4.119, -15.175], [1.553, 3.577, -15.295], [-0.416, 6.013, -15.08], [2.214, 6.561, -13.068], [2.403, 3.433, -12.314], [0.0, 2.223, -11.056], [0.084, 6.769, -10.901], [-0.049, 4.437, -9.288], [0.02, 0.041, -9.223], [2.229, 4.497, -7.818], [-2.243, 4.508, -7.777], [-2.25, 6.751, -6.324], [2.25, 6.751, -6.324], [0.0, 6.751, -4.631], [0.0, 2.25, -4.631], [0.0, 0.0, -2.94], [0.0, 4.501, -2.94], [2.25, 4.501, -1.47], [-2.25, 4.501, -1.47], [-2.25, 6.751, 0.0], [2.25, 6.751, 0.0], [0.0, 6.751, 1.693], [0.0, 2.25, 1.693], [0.0, 0.0, 3.384], [0.0, 4.501, 3.384], [2.25, 4.501, 4.854], [-2.25, 4.501, 4.854], [-2.25, 6.751, 6.324], [2.25, 6.751, 6.324], [0.042, 6.94, 8.088], [-0.017, 2.001, 7.972], [-3.646, 4.589, 10.182], [0.507, 4.442, 9.077], [2.347, 3.981, 10.9], [-2.426, 6.067, 12.673], [1.843, 5.562, 13.08], [-0.528, 3.328, 13.037], [-0.088, 7.564, 13.316], [-0.281, 7.704, 16.105], [-0.315, 3.216, 16.111], [1.972, 5.415, 16.1], [-2.57, 5.494, 15.976], [-2.549, 5.447, 19.162], [1.949, 5.473, 19.16], [-0.301, 3.212, 19.177], [-0.296, 7.703, 19.186], [-0.3, 7.694, 22.287], [-0.314, 3.156, 22.287], [1.95, 5.42, 22.225], [-2.544, 5.449, 22.297]]}}], "notes_on_the_results": {"notes": ["in cells 1 and 2 the two interfaces together are rich in the semiconductor's anions, as the search could choose among a face's endings and add atoms; a real contact with fewer to draw on could have another barrier", "at electron barriers under 0.14 eV the Fermi level is inside r²SCAN's own conduction band, whose electrons may hold the barrier up", "in all of its cells the two crystals have mixed, so the interface isn't abrupt: the barrier there is that of the mixed layer found, and not of the contact's own crystal and face, and the interface energy includes the heat of that reaction, as far as this thin cell and short search let it go", "the search could add or remove atoms at the chemical potentials given, as if from a reservoir, and the interface energy includes what that gained; had the two crystals been their only source, with pure elements left over or the alloy's proportions shifted, the same cells would give 0.76 J/m², or less if those elements reacted in turn", "along (001) this ordered alloy is a stack of pure planes, and the search tried only three of each face's four endings, so which parent compound's layer meets the contact, and a surplus of up to a plane, may come from that limit or from only a slight preference"]}, "run_times": ["structure search with the learned potential PET-MAD, 2 runs (51 to 102 atoms): 341 to 619 s each on 16 vCPUs (AMD EPYC).", "r²SCAN relaxation in our DFT code, 2 runs (51 to 102 atoms): 134 to 218 s each on 16 vCPUs (Intel Xeon).", "r²SCAN single point in our DFT code (102 atoms): 350 s on 16 vCPUs (AMD EPYC).", "r²SCAN single point in our DFT code (51 atoms): 42 s on 16 vCPUs (AMD EPYC)."]}